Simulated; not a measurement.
{"formula": "RbKRuF6", "space_group": "P312", "property": "Mössbauer parameters", "of": {"nucleus": "99Ru"}, "method": {"name": "r²SCAN", "program": "dft", "known_error": "In our tests its isomer shifts missed 11 measured ones by 0.06 mm/s on average, of a range of 1.9."}, "notes": ["The parameters are for atoms at rest. Velocities are for the γ ray of 89.4 keV. The coupling is eQVzz, for the excited level's tabulated quadrupole moment Q of +231 mb (Stone, IAEA, INDC(NDS)-0833, 2021).", "The hyperfine field rests on the calculated magnetic order, leaves out its orbital and dipolar parts, which can be as large, and isn't given as a value. In our tests on two oxides, with parallel spins, it was 0.9 and 2.9 times the measured one.", "The isomer shift is against Ru metal, from the density at the nucleus by a straight line that is fitted to the measured shifts of 11 sites. Four of those are complex ions, which we calculated in salts of our own choice. We haven't compared this nucleus's calculated couplings with measured ones.", "The gradients are those of the magnetic state, whose order, uneven filling of the orbitals or slight distortion can give a site a gradient or an asymmetry that the structure's symmetry forbids.", "The gradient at Ru depends on how its open d shell is filled, which spin–orbit coupling, left out here, can change. In our tests on four salts of Fe with nearly degenerate d orbitals, the splittings were mostly 1.6 to 3 times too large.", "The remaining notes are on the crystal's structure and ground state.", "r²SCAN can choose the wrong magnetic order, or give one to a crystal that really has none."], "caution": "The crystal's structure or ground state is in some doubt; see the notes after the results.", "values": {"sites": {"Ru": {"isomer_shift_mm_per_s": -0.33, "quadrupole_coupling_mm_per_s": 1.97, "Vzz_1e21_V_per_m2": 25.4, "asymmetry": 0.07, "Vzz_axis": "at 44° to its shortest bond (to F)", "contact_hyperfine_field_T": null}}}, "structure": {"cell": {"a": 6.212, "c": 5.419}, "sites": [["Rb", "1a", 0, 0, 0], ["K", "1d", "1/3", "2/3", 0.5], ["Ru", "1f", "2/3", "1/3", 0.5], ["F", "6l", 0.4116, 0.0792, 0.7043]], "relaxed_in": "r²SCAN", "starting_structure": "a calculated one from the Alexandria database"}, "ground_state": {"method": "r²SCAN", "program": "dft", "energy_above_hull_meV_per_atom": 55, "magnetic_order": "ferromagnetic", "kind_of_order_is_decided_in_this_method": false}, "notes_on_the_results": {"notes": ["At Ru the calculation gives a contact hyperfine field of −42.4 T, counted as positive along the crystal's net spin moment.", "By Löwdin's projections, Ru's d orbitals hold 5.84 electrons, and dxy + dx²−y² − (dxz + dyz)/2 − dz² is +0.69, with z along the axis of Vzz. These counts move charge from anions to cations, so they compare only between sites with like neighbours, and to about 0.03 electron. A positive imbalance makes Vzz more positive, but uneven p orbitals, which aren't counted, often outweigh it.", "The remaining notes are on the crystal's structure and ground state.", "The magnetic order is undecided, since the lowest states are too close to rank with confidence.", "A distortion to a lower symmetry strains the crystal by up to 0.6% and shifts atoms by up to 0.03 Å, which is averaged out in the structure that is given.", "Without a U, the gap in r²SCAN of a compound with moments on an open d shell can be several times too narrow.", "The ground state leaves out spin–orbit coupling, which is strong on Ru, and can change or remove the moments, and with them the order and any gap."]}, "run_times": {"this_property": ["r²SCAN single point with electric field gradients (9 atoms, 216 k-points, spin-polarised): 25 s on 16 vCPUs (Intel Xeon).", "r²SCAN single point (9 atoms, 216 k-points, spin-polarised): 17 s on 16 vCPUs (Intel Xeon).", "Together these used 11 vCPU-minutes."]}}